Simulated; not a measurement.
{"material": "amorphous SiO₂/largely crystalline HfO₂ with an oxide layer of 75% Mo and 25% Tc", "family": "dipole layers between amorphous silica and largely crystalline hafnia", "design": {"dopant": "Tc", "codopant": "Mo", "share": 75}, "added_cations_1e14_per_cm2": {"Mo": 5.44, "Tc": 1.81}, "method": "Learned potentials made this structure. NEP89 quenched the two films, and PET-MAD relaxed them, and then, with every mass set to 25 u, melted the middle of the stack at 5000 K, held it at 3200 K for 4.5 ps, cooled it to 1400 K in 9 ps and then to 100 K, and relaxed it. r²SCAN at 500 eV (PAW, Γ point, dipole correction) then relaxed it for up to 12 steps, towards 0.12 eV/Å. Atoms tagged 0 stayed where the potentials put them, and those tagged 2 moved as one body. The undoped stacks' and crystalline oxides' values were calculated beforehand in the DFT code, with the same PAW files. A threshold shift is the vacuum step of a blank, which is the same stack with a layer of HfO₂, less this stack's. In trials with Tc alone, no chain of bonds joined the silica to the hafnia in 8 of 11 cells. The shift of such a cell is that of two separate faces with the oxide between them, and not of a bonded gate stack.", "check_against_measurements": "This method missed its check: for six elements, differences between mean shifts were 0.32 V off, where 0.25 was allowed and predicting no change gives 0.44. That supports a large change's direction, and not its size. The other quantities are unchecked. No measured shift was compared for Mo. No measured shift was compared for Tc.", "limits": "There is no silicon channel, gate metal or fixed charge, and the layer was put at the interface by hand. The potentials have no explicit long-range electrostatics. PET-MAD's energies favour large dipoles more than r²SCAN's do, so it probably exaggerates differences between layers. The slab's free faces can set its gap. The melt's height is fixed by an assumed volume for each oxide, which the added thickness mostly repeats.", "note": "This is one small glass. Its step scatters from glass to glass by 0.6 to 1.2 V, depending on the layer, so only the mean of many is a prediction. A state's shares are as the DFT code divides it among the atoms, and another division would give other shares.", "zero_of_the_shifts": "The blank only adds HfO₂ to HfO₂, which should shift nothing, yet its vacuum step lies 0.26 ± 0.05 V from that of the stack with no layer, for an unknown cause. So the zero of these shifts is unsure by about that much, and those from the blank were mostly more negative than the measured ones.", "r2SCAN": {"vacuum_step_hafnia_less_silica_eV": -0.117, "slab_gap_eV": 1.048, "highest_filled_state_shares": {"Si": 0.0, "O": 0.93, "Hf": 0.06, "Tc": 0.0, "Mo": 0.01}, "lowest_empty_state_shares": {"Si": 0.0, "O": 0.5, "Hf": 0.0, "Tc": 0.44, "Mo": 0.06}, "threshold_shift_V": -1.483, "largest_force_left_eV_per_angstrom": 0.081, "dopants": {"Mo": {"effective_coordination_number": 3.71, "oxygen_bond_angstrom": 1.779, "share_of_its_oxygens_on_Si": 0.08, "share_of_its_oxygens_on_Hf": 0.54}, "Tc": {"effective_coordination_number": 3.83, "oxygen_bond_angstrom": 1.71, "share_of_its_oxygens_on_Si": 0.0, "share_of_its_oxygens_on_Hf": 0.38}}, "Si_O_Si_bridges": 46, "oxygens_on_one_Si": 4, "O_O_bonds": 0}, "structure_from_the_learned_potentials": {"cell_angstrom": [10.5, 10.5, 31.0], "elements": "Si Si Si Si O Si O O O O O O O O Si O Si O O O O Si Si O Si O Si Si O Si O Si O O Si O O Si Si O Si O O O Si O Si O O O O O O O O Si O O O Si O O O O O O Si O O O Si O O O O Hf Hf Hf O O Hf O Hf O Hf O O Hf O O Hf Hf O O Hf Hf O O Hf Hf O O O O Hf O O Hf O Hf O O Hf O O O O O O O Hf O O O O Hf Hf O O O O O Hf Hf O O O O O O O O Hf Hf Tc O O O O O O O O O O O O O O O O O Mo Tc Mo O O O Mo Mo O Mo O O O O Mo", "tags": "101101010100101010011001100100000010100100011100110111110010110101011110122222222111122111122121111111221112212121212212111211212211122212122222111111111111111111111111111111111", "positions_angstrom": [[5.132, 9.81, 11.713], [0.029, 0.477, 6.14], [2.992, 2.592, 11.553], [1.262, 1.116, 9.748], [0.359, 4.674, 5.501], [9.167, 2.509, 10.888], [9.82, 3.483, 7.523], [8.473, 1.197, 11.583], [0.684, 6.24, 7.711], [6.742, 9.547, 11.669], [0.181, 1.954, 5.489], [3.672, 9.9, 7.792], [10.113, 7.645, 9.946], [10.15, 7.222, 5.512], [4.282, 4.066, 9.35], [7.643, 7.976, 5.59], [10.252, 6.281, 9.044], [6.54, 6.491, 7.388], [8.519, 3.264, 5.22], [4.728, 10.234, 10.191], [1.271, 8.319, 11.988], [5.299, 6.483, 8.4], [2.772, 0.63, 7.191], [3.181, 2.505, 13.154], [8.203, 10.106, 11.236], [7.267, 3.893, 7.442], [9.726, 9.904, 8.661], [1.978, 5.107, 10.618], [4.418, 3.445, 7.891], [9.18, 8.419, 6.016], [9.658, 9.838, 5.341], [4.358, 3.107, 6.321], [4.987, 6.878, 5.309], [2.139, 1.494, 8.419], [9.637, 4.986, 12.914], [1.559, 10.446, 6.349], [4.074, 8.57, 12.097], [0.732, 6.16, 6.081], [6.57, 6.749, 5.8], [5.221, 7.984, 9.004], [3.713, 6.039, 5.972], [9.44, 8.628, 7.636], [3.912, 6.239, 7.576], [4.281, 3.039, 10.631], [4.107, 9.154, 9.151], [2.729, 6.322, 11.374], [8.556, 4.02, 8.397], [9.779, 0.637, 7.585], [4.922, 0.462, 12.798], [9.801, 6.484, 12.314], [2.232, 6.563, 5.579], [0.062, 2.115, 10.16], [5.369, 5.284, 9.504], [9.28, 9.117, 11.953], [8.251, 3.133, 9.706], [10.246, 7.88, 11.582], [7.074, 5.351, 5.149], [8.817, 5.601, 8.72], [9.347, 3.713, 11.959], [9.993, 3.36, 5.912], [0.474, 5.332, 10.142], [2.32, 1.228, 10.984], [3.708, 4.437, 5.624], [0.598, 10.139, 9.527], [3.584, 1.677, 6.232], [6.422, 7.159, 17.907], [7.146, 3.866, 5.818], [2.794, 4.682, 9.319], [2.798, 8.463, 9.828], [8.435, 10.013, 9.626], [2.735, 7.947, 11.368], [5.812, 2.971, 5.587], [5.768, 0.23, 19.951], [0.688, 6.619, 25.798], [7.691, 6.618, 25.791], [4.191, 10.5, 24.32], [5.94, 2.664, 25.421], [7.69, 0.002, 24.322], [5.94, 4.135, 24.028], [9.443, 6.663, 23.835], [9.44, 2.664, 25.427], [7.748, 2.676, 22.013], [4.634, 1.614, 14.342], [2.522, 9.051, 20.675], [9.3, 6.704, 21.648], [5.942, 6.662, 23.835], [9.441, 4.135, 24.037], [6.036, 6.921, 21.785], [0.796, 5.598, 22.26], [4.402, 7.975, 21.757], [4.291, 4.515, 20.308], [7.691, 5.25, 24.318], [7.686, 3.812, 25.848], [8.981, 2.456, 19.857], [0.691, 5.252, 24.323], [2.624, 7.104, 21.734], [6.053, 5.6, 20.239], [5.704, 3.032, 20.6], [2.679, 2.986, 17.604], [0.981, 4.309, 20.685], [0.454, 4.607, 13.788], [1.6, 4.183, 16.2], [2.437, 1.415, 23.838], [2.439, 9.388, 24.037], [9.329, 1.357, 21.713], [0.667, 0.148, 22.223], [3.894, 4.227, 18.372], [0.688, 0.002, 24.324], [5.942, 1.412, 23.838], [6.063, 1.368, 21.745], [2.437, 6.666, 23.84], [7.73, 7.901, 21.72], [4.19, 5.25, 24.319], [8.799, 6.662, 16.643], [4.192, 6.617, 25.793], [4.163, 0.686, 22.156], [9.439, 9.386, 24.032], [4.191, 3.81, 25.846], [0.395, 7.943, 21.284], [5.941, 9.384, 24.031], [10.358, 1.541, 18.767], [7.665, 0.188, 22.195], [7.676, 5.365, 22.202], [0.69, 1.369, 25.798], [3.956, 1.406, 18.09], [7.642, 4.068, 20.539], [2.44, 2.664, 25.424], [9.725, 0.037, 20.073], [7.689, 9.06, 25.848], [0.687, 9.062, 25.849], [0.775, 8.862, 18.543], [4.18, 5.484, 22.202], [2.283, 1.389, 21.676], [2.439, 7.914, 25.425], [4.191, 9.059, 25.847], [0.69, 3.812, 25.851], [2.484, 5.768, 20.237], [7.69, 1.369, 25.797], [9.557, 4.995, 20.502], [4.19, 1.368, 25.792], [2.44, 4.136, 24.034], [9.44, 1.415, 23.841], [5.941, 7.912, 25.421], [9.439, 7.913, 25.421], [4.023, 8.847, 15.87], [7.836, 4.717, 18.446], [6.377, 4.854, 16.009], [4.398, 9.371, 17.468], [2.947, 7.574, 15.927], [5.834, 3.205, 13.837], [6.637, 1.984, 18.071], [6.964, 9.966, 17.414], [1.321, 1.195, 17.112], [7.965, 2.571, 15.485], [8.311, 5.066, 13.885], [5.404, 8.391, 15.05], [2.86, 3.178, 20.95], [3.169, 5.026, 14.181], [0.506, 2.66, 21.738], [0.472, 9.769, 15.236], [1.57, 0.778, 19.81], [3.224, 10.339, 15.031], [2.015, 3.863, 14.513], [7.94, 6.44, 18.078], [0.849, 9.384, 20.15], [5.816, 0.995, 15.806], [8.196, 10.22, 14.886], [1.925, 3.821, 11.582], [5.584, 0.658, 18.259], [1.443, 0.617, 15.415], [8.803, 7.186, 19.394], [7.728, 0.618, 16.218], [0.844, 1.877, 14.354], [1.014, 3.269, 18.792], [3.186, 2.461, 15.585], [9.227, 1.013, 17.153], [7.136, 3.97, 14.806]]}, "structure_after_r2SCAN": {"cell_angstrom": [10.5, 10.5, 31.0], "elements": "Si Si Si Si O Si O O O O O O O O Si O Si O O O O Si Si O Si O Si Si O Si O Si O O Si O O Si Si O Si O O O Si O Si O O O O O O O O Si O O O Si O O O O O O Si O O O Si O O O O Hf Hf Hf O O Hf O Hf O Hf O O Hf O O Hf Hf O O Hf Hf O O Hf Hf O O O O Hf O O Hf O Hf O O Hf O O O O O O O Hf O O O O Hf Hf O O O O O Hf Hf O O O O O O O O Hf Hf Tc O O O O O O O O O O O O O O O O O Mo Tc Mo O O O Mo Mo O Mo O O O O Mo", "tags": "101101010100101010011001100100000010100100011100110111110010110101011110122222222111122111122121111111221112212121212212111211212211122212122222111111111111111111111111111111111", "positions_angstrom": [[5.161, 9.79, 11.725], [0.029, 0.477, 6.14], [3.044, 2.57, 11.581], [1.284, 1.108, 9.762], [0.359, 4.674, 5.501], [9.208, 2.512, 10.91], [9.82, 3.483, 7.523], [8.524, 1.18, 11.587], [0.684, 6.24, 7.711], [6.772, 9.534, 11.661], [0.181, 1.954, 5.489], [3.672, 9.9, 7.792], [10.166, 7.601, 9.966], [10.15, 7.222, 5.512], [4.3, 4.054, 9.356], [7.643, 7.976, 5.59], [10.27, 6.243, 9.055], [6.54, 6.491, 7.388], [8.519, 3.264, 5.22], [4.74, 10.227, 10.206], [1.308, 8.33, 11.995], [5.299, 6.483, 8.4], [2.772, 0.63, 7.191], [3.289, 2.48, 13.173], [8.237, 10.088, 11.25], [7.267, 3.893, 7.442], [9.726, 9.904, 8.661], [1.984, 5.068, 10.622], [4.418, 3.445, 7.891], [9.18, 8.419, 6.016], [9.658, 9.838, 5.341], [4.358, 3.107, 6.321], [4.987, 6.878, 5.309], [2.139, 1.494, 8.419], [9.75, 4.952, 12.974], [1.559, 10.446, 6.349], [4.11, 8.535, 12.084], [0.732, 6.16, 6.081], [6.57, 6.749, 5.8], [5.226, 7.985, 8.999], [3.713, 6.039, 5.972], [9.44, 8.628, 7.636], [3.912, 6.239, 7.576], [4.314, 3.018, 10.627], [4.117, 9.159, 9.157], [2.712, 6.309, 11.364], [8.556, 4.02, 8.397], [9.779, 0.637, 7.585], [4.97, 0.42, 12.832], [9.913, 6.44, 12.34], [2.232, 6.563, 5.579], [0.09, 2.114, 10.165], [5.379, 5.283, 9.501], [9.301, 9.073, 11.953], [8.287, 3.152, 9.732], [10.294, 7.85, 11.6], [7.074, 5.351, 5.149], [8.817, 5.601, 8.72], [9.424, 3.687, 12.009], [9.993, 3.36, 5.912], [0.48, 5.25, 10.119], [2.346, 1.215, 10.998], [3.708, 4.437, 5.624], [0.602, 10.137, 9.524], [3.584, 1.677, 6.232], [6.619, 7.082, 17.944], [7.146, 3.866, 5.818], [2.813, 4.664, 9.327], [2.812, 8.462, 9.829], [8.45, 9.994, 9.636], [2.758, 7.933, 11.365], [5.812, 2.971, 5.587], [5.927, 0.218, 20.078], [0.814, 6.508, 26.002], [7.817, 6.508, 25.994], [4.317, 10.389, 24.524], [6.066, 2.554, 25.624], [7.816, -0.109, 24.526], [6.066, 4.024, 24.232], [9.568, 6.553, 24.039], [9.565, 2.554, 25.631], [7.887, 2.576, 22.184], [4.778, 1.608, 14.381], [2.633, 9.019, 20.965], [9.424, 6.578, 21.884], [6.067, 6.552, 24.039], [9.567, 4.025, 24.24], [6.164, 6.805, 21.986], [0.934, 5.482, 22.454], [4.529, 7.856, 21.937], [4.41, 4.419, 20.513], [7.817, 5.139, 24.521], [7.812, 3.702, 26.052], [9.153, 2.378, 20.036], [0.817, 5.141, 24.527], [2.752, 6.999, 21.949], [6.174, 5.497, 20.425], [5.827, 2.931, 20.79], [2.821, 2.974, 17.746], [1.107, 4.202, 20.89], [0.579, 4.572, 13.831], [1.796, 4.202, 16.289], [2.563, 1.305, 24.042], [2.565, 9.277, 24.24], [9.465, 1.249, 21.913], [0.781, 0.041, 22.412], [4.023, 4.172, 18.54], [0.814, -0.108, 24.527], [6.068, 1.302, 24.041], [6.194, 1.276, 21.954], [2.562, 6.556, 24.043], [7.863, 7.772, 21.874], [4.316, 5.14, 24.523], [9.019, 6.415, 16.773], [4.318, 6.506, 25.997], [4.302, 0.591, 22.344], [9.565, 9.276, 24.235], [4.317, 3.699, 26.05], [0.493, 7.831, 21.474], [6.067, 9.274, 24.235], [10.519, 1.461, 18.961], [7.79, 0.093, 22.376], [7.793, 5.251, 22.398], [0.816, 1.259, 26.002], [4.112, 1.376, 18.176], [7.767, 3.97, 20.727], [2.566, 2.553, 25.627], [9.879, -0.048, 20.248], [7.815, 8.95, 26.052], [0.813, 8.951, 26.053], [0.958, 8.772, 18.76], [4.297, 5.368, 22.393], [2.418, 1.262, 21.86], [2.565, 7.804, 25.628], [4.317, 8.948, 26.051], [0.816, 3.702, 26.054], [2.608, 5.668, 20.441], [7.816, 1.259, 26.001], [9.682, 4.908, 20.697], [4.315, 1.257, 25.996], [2.566, 4.026, 24.238], [9.566, 1.305, 24.045], [6.066, 7.802, 25.624], [9.565, 7.803, 25.625], [4.222, 8.859, 15.972], [7.939, 4.612, 18.629], [6.469, 4.841, 16.078], [4.553, 9.358, 17.579], [3.185, 7.559, 15.995], [6.037, 3.157, 13.904], [6.785, 1.978, 18.178], [7.066, 9.982, 17.49], [1.459, 1.166, 17.216], [8.146, 2.609, 15.659], [8.447, 5.048, 13.964], [5.614, 8.461, 15.144], [2.992, 3.058, 21.126], [3.301, 4.964, 14.198], [0.645, 2.552, 21.934], [0.689, 9.798, 15.307], [1.712, 0.699, 19.98], [3.413, 10.323, 15.122], [2.131, 3.839, 14.604], [8.106, 6.316, 18.193], [0.968, 9.275, 20.375], [6.003, 1.032, 15.804], [8.419, 10.281, 15.01], [1.971, 3.794, 11.599], [5.744, 0.646, 18.399], [1.634, 0.659, 15.517], [8.942, 7.086, 19.496], [7.892, 0.653, 16.337], [0.977, 1.908, 14.467], [1.184, 3.194, 18.938], [3.309, 2.406, 15.638], [9.366, 0.968, 17.322], [7.288, 3.959, 14.914]]}, "run_times": ["melt and quench of 2 cells with the learned potential PET-MAD, 64 runs (177 atoms): 2,484 to 8,202 s each on 4 vCPUs (AMD EPYC, Intel Xeon).", "r²SCAN relaxation, 128 runs (177 atoms): 149 to 1,150 s each on 16 vCPUs (AMD EPYC, Intel Xeon).", "HSE06 single point, 4 runs (177 atoms): 838 to 1,922 s each on 16 vCPUs (AMD EPYC, Intel Xeon)."]}